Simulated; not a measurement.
{"formula": "AgFe2I2Br6", "space_group": "P-1", "property": "relaxed structure and formation energy", "method": {"name": "r²SCAN+U+rVV10 (U = 2.5 eV on Fe)", "program": "dft", "known_error": "On oxides and halides with a U in our tests, it missed measured formation enthalpies by 0.03 eV per atom and volumes by 2% on average. Its competing phases and elements may have used any of our builds. Put on one zero, their energies agreed within 0.13 meV per atom in nine of ten, but about one magnetic run in fifty ended in another state."}, "notes": ["A learned potential took the relaxation's first steps, and DFT finished it. No distortion of lower symmetry was looked for, except any that an order of spins or orbitals brings, so the crystal may be unstable against one.", "The values with spin–orbit coupling rest on a further run, with no atom moved and the spins started along c. All the others leave it out.", "The hull is built from a list of measured and predicted phases of these elements, in the same method. Most of those were relaxed by a learned potential and then loosely by DFT, which in a few left the potential's cell as it was.", "The energies of the metals with a U, and of O₂, F₂ and Cl₂, each have a shift that is fitted to measured formation enthalpies.", "A label such as Ag1 counts that element's sites, in the structure's order.", "Our list of phases has no other structure of this formula, so none was compared.", "Its gap is called direct or indirect in the zone of the magnetic cell, which is twice as large as the crystal's primitive cell and folds its bands.", "In our tests on five chlorides and bromides, the gap in r²SCAN with a U was up to 1.5 eV too narrow.", "r²SCAN+U+rVV10 can choose the wrong magnetic order, or give one to a crystal that really has none."], "caution": "Some of these results are doubtful; see the notes after them.", "values": {"formation_energy_eV_per_atom": -0.445, "energy_above_hull_meV_per_atom": 110, "band_gap_eV": 0.83, "gap_is_direct": true, "least_direct_gap_eV": 0.83, "density_g_per_cm3": 4.15, "volume_Å3_per_atom": 34.65, "magnetic_order": "antiferromagnetic", "kind_of_order_is_decided_in_this_method": true, "net_moment_μB_per_formula_unit": 0.0, "formation_energy_with_spin_orbit_eV_per_atom": -0.441, "band_gap_with_spin_orbit_eV": 0.73, "dimensions_of_bonding": 3, "is_polar": false, "nearest_neighbours_Å": {"Fe–Br": 2.32, "Fe–I": 2.61, "Ag–Br": 2.75}, "neighbours": {"Ag1 and Ag2": "6 Br at 2.75 to 2.87 Å [AgBr₆ octahedron, angles 85 to 95°]", "Fe1 and Fe2": "3 Br at 2.32 to 2.35 Å and 1 I at 2.61 to 2.71 Å [FeBr₃I tetrahedron, angles 102 to 114°]", "I1": "1 Fe at 2.71 Å and 2 I at 3.01 and 3.25 Å", "I2": "1 Fe at 2.61 Å and 1 I at 3.25 Å (Fe–I–I 101°)", "Br1, Br2, Br3, Br4, Br5 and Br6": "1 Fe at 2.32 to 2.35 Å and 1 Ag at 2.75 to 2.87 Å (Fe–Br–Ag 117 to 126°)"}, "lowest_mixture_of_other_formulas": [{"formula": "FeBr2", "space_group": "P-3m1", "share_of_atoms": 0.509, "formation_energy_eV_per_atom": -0.838, "structure_is_from": "the Materials Project"}, {"formula": "I3Br", "space_group": "Pmmn", "share_of_atoms": 0.242, "formation_energy_eV_per_atom": -0.052, "structure_is_by_analogy": true}, {"formula": "Ag5Br6", "space_group": "C2/m", "share_of_atoms": 0.2, "formation_energy_eV_per_atom": -0.418, "structure_is_from": "Alexandria"}, {"formula": "FeBr3", "space_group": "R-3", "share_of_atoms": 0.049, "formation_energy_eV_per_atom": -0.658, "structure_is_from": "the Materials Project"}], "energy_above_that_mixture_meV_per_atom": 110}, "structure": {"cell": {"a": 6.664, "b": 11.282, "c": 11.48, "alpha": 117.5, "beta": 90.16, "gamma": 94.67}, "sites": [["Ag", "1a", 0, 0, 0], ["Ag", "1f", 0.5, 0, 0.5], ["Fe", "2i", 0.0336, 0.2298, 0.7624], ["Fe", "2i", 0.4605, 0.7628, 0.7386], ["I", "2i", 0.1115, 0.5004, 0.8863], ["I", "2i", 0.3675, 0.505, 0.6476], ["Br", "2i", 0.1739, 0.1557, 0.5579], ["Br", "2i", 0.1879, 0.1943, 0.2483], ["Br", "2i", 0.1955, 0.165, 0.9001], ["Br", "2i", 0.3093, 0.8291, 0.5963], ["Br", "2i", 0.3162, 0.8122, 0.2508], ["Br", "2i", 0.3232, 0.8496, 0.947]], "relaxed_in": "r²SCAN+U+rVV10 (U = 2.5 eV on Fe)", "before_relaxation": {"source": "a calculated one from the Alexandria database", "space_group": "P-3", "cell": {"a": 6.838, "c": 10.146}, "sites": [["Ag", "1a", 0, 0, 0], ["Fe", "2d", "1/3", "2/3", 0.2364], ["I", "2d", "1/3", "2/3", 0.4848], ["Br", "6g", 0.0074, 0.3375, 0.1667]]}}, "notes_on_the_results": {"notes": ["The crystal's relaxation began in space group P-3 with 11 atoms in the primitive cell, and didn't keep that symmetry.", "Through its 6 Br, each Ag shares corners with 6 Fe. Through its 1 I and 3 Br, each Fe shares corners with 3 Ag.", "The formation energy is relative to fcc Ag, Fe's fitted energy, solid I₂ and solid Br₂.", "The pattern of the opposed spins is in doubt, since the order that was lowest in rougher runs seems to lack a change of structure by which the ground state gained.", "Against the structure on which the magnetic orders were first compared, the lowest one's relaxation strains the crystal by up to 13.6% and shifts atoms by up to 1.04 Å.", "Occupations of the d shells' natural orbitals, out of 1 for each spin, with U = 2.5 eV on Fe: Fe1, majority 1.00 × 5 and minority 0.29, 0.28, 0.27, 0.13 × 2; Fe2, majority 1.00 × 5 and minority 0.32, 0.27, 0.26, 0.12 × 2."]}, "run_times": {"relaxation_and_ground_state": ["The learned potential PET-OMat, first guess at the structure, which DFT may not use (11 atoms): 9 s on 4 vCPUs (AMD EPYC).", "r²SCAN+U+rVV10 single point, 4 runs (11 atoms, spin-polarised): from 8 s to 27 s (both of those: 24 k-points) on 4 vCPUs, summing to 72 s.", "r²SCAN+U+rVV10 single point, 35 runs (spin-polarised): from 4 s (11 atoms, 81 k-points, light settings) to 14 min (44 atoms, 128 k-points) on 16 vCPUs, summing to 48 min.", "r²SCAN+U+rVV10 search for the lowest filling of the orbitals (11 atoms, 9 k-points, spin-polarised, light settings): 34 s on 4 vCPUs (AMD EPYC).", "r²SCAN+U+rVV10 relaxation, 13 runs (spin-polarised): from 22 s (11 atoms, 150 k-points, 7 steps) to 33 min (44 atoms, 36 k-points, 23 steps) on 16 vCPUs, summing to 43 min.", "r²SCAN+U+rVV10 single point (11 atoms, 81 k-points, light settings): 36 s on 4 vCPUs (Intel Xeon).", "r²SCAN+U+rVV10 single point with band energies, 3 runs (44 atoms, spin-polarised): from 90 s (12 k-points, bands at 17 k-points) to 11 min (128 k-points, bands at 63 k-points) on 16 vCPUs (Intel Xeon), summing to 23 min.", "r²SCAN+U+rVV10+SOC single point with band energies (44 atoms, 12 k-points, bands at 17 k-points): 6.9 min on 16 vCPUs (Intel Xeon).", "Together these used 33 vCPU-hours."]}}